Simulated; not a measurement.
{"material": "amorphous SiO₂/largely crystalline HfO₂ with an oxide layer of 75% Ac and 25% Pb", "family": "dipole layers between amorphous silica and largely crystalline hafnia", "design": {"dopant": "Pb", "codopant": "Ac", "share": 75}, "added_cations_1e14_per_cm2": {"Ac": 5.44, "Pb": 1.81}, "method": "Learned potentials made this structure. NEP89 quenched the two films, and PET-MAD relaxed them, and then, with every mass set to 25 u, melted the middle of the stack at 5000 K, held it at 3200 K for 4.5 ps, cooled it to 1400 K in 9 ps and then to 100 K, and relaxed it. r²SCAN at 500 eV (PAW, Γ point, dipole correction) then relaxed it for up to 12 steps, towards 0.12 eV/Å. Atoms tagged 0 stayed where the potentials put them, and those tagged 2 moved as one body. The undoped stacks' and crystalline oxides' values were calculated beforehand in the DFT code, with the same PAW files. A threshold shift is the vacuum step of a blank, which is the same stack with a layer of HfO₂, less this stack's.", "check_against_measurements": "This method missed its check: for six elements, differences between mean shifts were 0.32 V off, where 0.25 was allowed and predicting no change gives 0.44. That supports a large change's direction, and not its size. The other quantities are unchecked. No measured shift was compared for Ac. No measured shift was compared for Pb.", "limits": "There is no silicon channel, gate metal or fixed charge, and the layer was put at the interface by hand. The potentials have no explicit long-range electrostatics. PET-MAD's energies favour large dipoles more than r²SCAN's do, so it probably exaggerates differences between layers. The slab's free faces can set its gap. The melt's height is fixed by an assumed volume for each oxide, which the added thickness mostly repeats.", "note": "This is one small glass. Its step scatters from glass to glass by 0.6 to 1.2 V, depending on the layer, so only the mean of many is a prediction. A state's shares are as the DFT code divides it among the atoms, and another division would give other shares.", "zero_of_the_shifts": "The blank only adds HfO₂ to HfO₂, which should shift nothing, yet its vacuum step lies 0.26 ± 0.05 V from that of the stack with no layer, for an unknown cause. So the zero of these shifts is unsure by about that much, and those from the blank were mostly more negative than the measured ones.", "threshold_shift_of_all_cells_V": {"mean": -0.815, "standard_error": 0.072, "cells": 127, "mean_from_the_stack_with_no_layer": -0.549}, "r2SCAN": {"vacuum_step_hafnia_less_silica_eV": -1.284, "slab_gap_eV": 4.207, "highest_filled_state_shares": {"Si": 0.02, "O": 0.74, "Hf": 0.01, "Ac": 0.02, "Pb": 0.22}, "lowest_empty_state_shares": {"Si": 0.0, "O": 0.4, "Hf": 0.57, "Ac": 0.03, "Pb": 0.0}, "threshold_shift_V": -0.798, "largest_force_left_eV_per_angstrom": 0.1, "dopants": {"Ac": {"effective_coordination_number": 5.27, "oxygen_bond_angstrom": 2.515, "share_of_its_oxygens_on_Si": 0.48, "share_of_its_oxygens_on_Hf": 0.62}, "Pb": {"effective_coordination_number": 2.99, "oxygen_bond_angstrom": 2.324, "share_of_its_oxygens_on_Si": 0.67, "share_of_its_oxygens_on_Hf": 0.17}}, "Si_O_Si_bridges": 40, "oxygens_on_one_Si": 16, "O_O_bonds": 0}, "structure_from_the_learned_potentials": {"cell_angstrom": [10.5, 10.5, 30.0], "elements": "Si Si Si O O Si O Si O O O O O Si O Si O Si O O O Si O O Si O O O O O Si Si Si O Si Si O Si O O O O Si O Si O O O O O Si Si O O O Si Si O O O Si O O Si O O O O O O O O Hf O O O Hf O O O O O O O O O O O Hf Hf O O O O Hf O Hf Hf Hf Hf Hf O O O O Hf O Hf O Hf Hf O O O O Hf O O Hf O Hf Hf Hf O O Hf Hf O Hf Hf O O O O Hf O O O O O O O O O O Ac O Ac O Ac O O Ac O Pb Ac Pb O Ac O O O O", "tags": "1000001001111010101000100000111111001100000110100011111111101111011010001222122122122221111112211121212112121222112111222112211122122121112212211111111111111111111", "positions_angstrom": [[3.788, 7.852, 11.484], [4.351, 6.326, 8.892], [2.448, 8.462, 8.044], [2.838, 4.144, 6.204], [7.627, 9.33, 5.346], [5.653, 1.527, 7.793], [5.26, 0.634, 9.096], [7.677, 0.293, 6.04], [6.146, 0.677, 6.474], [9.54, 4.078, 9.926], [7.925, 6.222, 9.994], [3.932, 6.572, 10.447], [2.46, 7.654, 12.323], [7.079, 5.138, 6.146], [8.817, 1.197, 9.862], [1.261, 4.443, 6.453], [9.246, 0.901, 17.204], [0.442, 7.311, 6.394], [3.215, 1.34, 10.302], [1.574, 8.473, 6.66], [0.241, 3.421, 5.652], [9.214, 2.897, 5.968], [9.082, 5.386, 12.208], [8.537, 1.519, 5.309], [8.112, 7.9, 5.976], [5.745, 7.101, 8.734], [7.882, 7.853, 7.597], [10.353, 6.924, 7.845], [1.125, 1.912, 16.284], [10.069, 7.964, 13.066], [0.243, 7.324, 9.397], [10.405, 0.851, 16.096], [8.397, 4.857, 10.813], [7.133, 3.916, 11.168], [7.291, 6.694, 8.586], [4.309, 4.074, 6.882], [3.638, 6.161, 14.48], [6.288, 9.015, 12.812], [3.362, 9.729, 8.392], [4.557, 2.524, 7.194], [8.149, 4.062, 5.584], [8.451, 0.153, 7.458], [8.473, 1.536, 8.326], [9.66, 8.065, 10.348], [3.906, 10.493, 9.693], [7.405, 5.312, 7.738], [1.443, 8.388, 9.312], [3.285, 7.091, 7.958], [7.002, 2.208, 8.396], [9.685, 7.836, 5.542], [4.048, 4.726, 15.057], [9.698, 1.029, 11.184], [0.765, 5.971, 10.168], [1.589, 3.489, 10.526], [9.448, 2.207, 12.266], [9.424, 2.645, 13.859], [9.222, 8.547, 11.818], [2.208, 1.982, 12.659], [5.148, 7.676, 17.039], [4.376, 4.826, 8.316], [1.945, 1.98, 11.077], [6.402, 8.89, 14.44], [0.728, 0.997, 10.702], [0.592, 4.422, 9.628], [0.984, 4.418, 8.073], [9.333, 10.156, 11.93], [3.928, 9.334, 10.796], [9.368, 2.627, 7.566], [5.121, 7.932, 12.44], [7.318, 6.586, 5.411], [1.026, 5.926, 5.816], [5.529, 4.662, 5.956], [1.39, 9.912, 20.634], [3.804, 6.4, 22.868], [6.292, 1.154, 24.627], [3.804, 9.9, 22.87], [9.261, 1.012, 19.222], [6.334, 6.401, 22.67], [1.087, 6.396, 22.691], [5.394, 8.137, 20.872], [6.291, 4.652, 24.625], [3.492, 1.146, 24.688], [5.314, 4.664, 16.024], [8.731, 8.148, 24.691], [1.046, 4.647, 24.648], [6.291, 8.157, 24.62], [9.061, 2.893, 22.876], [3.647, 1.186, 15.482], [6.205, 10.041, 20.472], [6.257, 2.916, 20.461], [2.517, 8.261, 20.373], [10.497, 4.739, 20.978], [2.694, 8.923, 17.614], [6.333, 9.907, 22.666], [2.343, 6.398, 24.271], [0.898, 6.835, 15.807], [1.298, 6.375, 20.522], [1.068, 2.992, 20.484], [10.179, 1.145, 23.171], [0.866, 8.199, 17.203], [7.584, 9.898, 24.255], [0.194, 9.785, 18.988], [1.088, 9.898, 22.69], [5.152, 6.127, 19.075], [5.194, 1.157, 21.083], [2.343, 2.896, 24.27], [0.468, 9.824, 15.943], [10.176, 4.645, 23.173], [8.149, 9.73, 19.975], [7.584, 6.398, 24.258], [2.343, 9.898, 24.271], [9.06, 9.896, 22.874], [7.636, 7.068, 19.333], [2.65, 4.106, 15.77], [6.336, 2.896, 22.668], [3.737, 4.61, 19.4], [2.284, 1.085, 20.105], [10.362, 1.133, 21.017], [7.584, 2.895, 24.257], [3.491, 8.148, 24.687], [4.922, 4.65, 23.152], [4.074, 7.969, 18.823], [6.449, 6.154, 20.628], [1.088, 2.892, 22.689], [3.807, 2.899, 22.872], [9.237, 8.17, 19.359], [2.469, 2.38, 14.61], [0.224, 6.77, 18.755], [4.921, 8.151, 23.149], [4.924, 1.15, 23.151], [5.045, 4.612, 21.083], [1.047, 8.149, 24.648], [8.73, 4.645, 24.689], [2.654, 6.22, 18.751], [10.177, 8.148, 23.173], [7.398, 4.504, 20.052], [10.43, 8.058, 21.054], [8.261, 6.416, 15.251], [1.048, 1.149, 24.648], [8.734, 1.144, 24.69], [7.391, 1.514, 19.652], [9.061, 6.397, 22.879], [3.49, 4.649, 24.686], [4.952, 9.86, 18.919], [9.211, 8.268, 17.327], [6.07, 2.374, 12.553], [7.66, 8.265, 12.231], [1.051, 6.123, 13.342], [7.888, 3.159, 14.064], [3.484, 1.168, 17.933], [10.21, 2.794, 18.977], [6.179, 0.048, 12.368], [0.66, 4.417, 17.144], [2.44, 4.637, 20.883], [4.096, 8.346, 15.186], [8.743, 8.732, 15.038], [7.245, 5.506, 13.541], [0.135, 3.633, 14.331], [6.838, 6.0, 17.177], [4.948, 3.02, 18.914], [2.23, 3.4, 18.65], [9.649, 1.199, 14.666], [4.137, 3.554, 13.869]]}, "structure_after_r2SCAN": {"cell_angstrom": [10.5, 10.5, 30.0], "elements": "Si Si Si O O Si O Si O O O O O Si O Si O Si O O O Si O O Si O O O O O Si Si Si O Si Si O Si O O O O Si O Si O O O O O Si Si O O O Si Si O O O Si O O Si O O O O O O O O Hf O O O Hf O O O O O O O O O O O Hf Hf O O O O Hf O Hf Hf Hf Hf Hf O O O O Hf O Hf O Hf Hf O O O O Hf O O Hf O Hf Hf Hf O O Hf Hf O Hf Hf O O O O Hf O O O O O O O O O O Ac O Ac O Ac O O Ac O Pb Ac Pb O Ac O O O O", "tags": "1000001001111010101000100000111111001100000110100011111111101111011010001222122122122221111112211121212112121222112111222112211122122121112212211111111111111111111", "positions_angstrom": [[3.788, 7.857, 11.462], [4.351, 6.326, 8.892], [2.448, 8.462, 8.044], [2.838, 4.144, 6.204], [7.627, 9.33, 5.346], [5.653, 1.527, 7.793], [5.286, 0.598, 9.066], [7.677, 0.293, 6.04], [6.146, 0.677, 6.474], [9.553, 4.079, 9.892], [7.953, 6.234, 9.976], [3.924, 6.562, 10.439], [2.462, 7.699, 12.297], [7.079, 5.138, 6.146], [8.844, 1.213, 9.847], [1.261, 4.443, 6.453], [9.325, 0.881, 17.096], [0.442, 7.311, 6.394], [3.247, 1.363, 10.242], [1.574, 8.473, 6.66], [0.241, 3.421, 5.652], [9.214, 2.897, 5.968], [9.111, 5.388, 12.169], [8.537, 1.519, 5.309], [8.112, 7.9, 5.976], [5.745, 7.101, 8.734], [7.882, 7.853, 7.597], [10.353, 6.924, 7.845], [1.245, 1.838, 16.226], [10.073, 8.003, 13.037], [0.239, 7.332, 9.398], [10.504, 0.815, 16.0], [8.416, 4.854, 10.788], [7.15, 3.921, 11.111], [7.291, 6.694, 8.586], [4.309, 4.074, 6.882], [3.59, 6.143, 14.39], [6.274, 9.032, 12.75], [3.362, 9.729, 8.392], [4.557, 2.524, 7.194], [8.149, 4.062, 5.584], [8.451, 0.153, 7.458], [8.473, 1.536, 8.326], [9.655, 8.098, 10.321], [3.927, 10.494, 9.68], [7.405, 5.312, 7.738], [1.446, 8.384, 9.307], [3.285, 7.091, 7.958], [7.002, 2.208, 8.396], [9.685, 7.836, 5.542], [4.085, 4.728, 14.955], [9.744, 1.042, 11.156], [0.766, 5.978, 10.163], [1.6, 3.484, 10.51], [9.562, 2.254, 12.21], [9.517, 2.662, 13.808], [9.23, 8.579, 11.798], [2.246, 1.939, 12.61], [5.118, 7.681, 16.943], [4.376, 4.826, 8.316], [1.969, 1.965, 11.037], [6.343, 8.944, 14.381], [0.764, 0.97, 10.642], [0.602, 4.428, 9.628], [0.984, 4.418, 8.073], [9.327, 10.192, 11.913], [3.933, 9.337, 10.774], [9.368, 2.627, 7.566], [5.14, 7.913, 12.385], [7.318, 6.586, 5.411], [1.026, 5.926, 5.816], [5.529, 4.662, 5.956], [1.418, 9.89, 20.529], [3.856, 6.383, 22.767], [6.343, 1.136, 24.526], [3.856, 9.882, 22.769], [9.308, 1.001, 19.108], [6.385, 6.383, 22.569], [1.138, 6.379, 22.59], [5.433, 8.129, 20.814], [6.342, 4.634, 24.524], [3.543, 1.129, 24.587], [5.433, 4.733, 15.813], [8.783, 8.131, 24.59], [1.097, 4.629, 24.546], [6.343, 8.139, 24.519], [9.112, 2.876, 22.775], [3.756, 1.12, 15.347], [6.25, 10.014, 20.372], [6.312, 2.899, 20.341], [2.546, 8.237, 20.31], [10.542, 4.718, 20.89], [2.69, 8.928, 17.571], [6.385, 9.89, 22.565], [2.394, 6.38, 24.17], [0.95, 6.736, 15.793], [1.334, 6.358, 20.424], [1.12, 2.958, 20.376], [10.23, 1.128, 23.07], [0.884, 8.162, 17.107], [7.636, 9.881, 24.154], [0.223, 9.776, 18.894], [1.139, 9.881, 22.589], [5.182, 6.13, 18.99], [5.262, 1.144, 20.98], [2.394, 2.878, 24.17], [0.508, 9.771, 15.839], [10.227, 4.628, 23.072], [8.188, 9.737, 19.87], [7.635, 6.38, 24.157], [2.394, 9.88, 24.17], [9.112, 9.879, 22.773], [7.671, 7.082, 19.289], [2.792, 4.034, 15.77], [6.387, 2.879, 22.567], [3.77, 4.601, 19.317], [2.329, 1.056, 20.032], [10.397, 1.113, 20.922], [7.635, 2.877, 24.156], [3.543, 8.13, 24.586], [4.974, 4.632, 23.05], [4.097, 7.965, 18.708], [6.477, 6.136, 20.53], [1.14, 2.874, 22.588], [3.858, 2.881, 22.771], [9.271, 8.166, 19.253], [2.565, 2.34, 14.544], [0.253, 6.755, 18.675], [4.973, 8.134, 23.048], [4.975, 1.132, 23.05], [5.087, 4.587, 20.987], [1.098, 8.131, 24.547], [8.781, 4.627, 24.588], [2.686, 6.2, 18.671], [10.228, 8.13, 23.072], [7.449, 4.498, 19.968], [10.456, 8.046, 20.963], [8.273, 6.464, 15.158], [1.099, 1.132, 24.547], [8.785, 1.127, 24.588], [7.438, 1.524, 19.497], [9.113, 6.38, 22.778], [3.542, 4.632, 24.585], [5.015, 9.832, 18.822], [9.229, 8.248, 17.244], [6.113, 2.382, 12.559], [7.668, 8.293, 12.216], [1.056, 6.113, 13.296], [7.993, 3.169, 14.046], [3.566, 1.168, 17.834], [10.258, 2.779, 18.889], [6.154, 0.044, 12.26], [0.732, 4.405, 17.037], [2.492, 4.629, 20.812], [4.068, 8.362, 15.074], [8.71, 8.821, 14.967], [7.252, 5.559, 13.478], [0.238, 3.633, 14.301], [6.885, 6.041, 17.094], [5.015, 3.038, 18.803], [2.284, 3.361, 18.6], [9.772, 1.196, 14.571], [4.159, 3.555, 13.771]]}, "run_times": ["melt and quench of 2 cells with the learned potential PET-MAD, 64 runs (163 atoms): 2,033 to 6,212 s each on 4 vCPUs (AMD EPYC, Intel Xeon).", "r²SCAN relaxation, 128 runs (163 atoms): 341 to 1,994 s each on 16 vCPUs (AMD EPYC, Intel Xeon).", "HSE06 single point, 4 runs (163 atoms): 802 to 1,280 s each on 16 vCPUs (AMD EPYC, Intel Xeon)."]}